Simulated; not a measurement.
{"material": "amorphous Hf₄₆Ti₃₀La₂₄ oxide", "family": "amorphous high-κ oxides", "design": {"base": "Hf", "second": "Ti", "second_percent": 30, "third": "La", "third_percent": 24, "fourth": null, "fourth_percent": 0, "nitrogen": 0}, "nominal_atomic_percent": {"Hf": 15.97, "La": 8.33, "O": 65.28, "Ti": 10.42}, "method": "One cell of this glass, which learned potentials quenched from the melt and DFT then relaxed. One cell's values scatter about the glass's. Springs kept the hot anions from pairing. So fast a quench leaves more disorder than a real glass has, and the composition may really crystallise or unmix. VASP then calculated the cells in r²SCAN+rVV10 at one k-point, without spin. A cell counts as relaxed if no force is over 0.15 eV/Å. A learned potential proposes how the ions follow a strain or a field, and directions in which it slides are pinned. That can leave one cell's modulus a fifth too high. The moduli are Voigt's averages, an upper bound. Neighbours are counted within 1.32 times the cation's usual distance to its three nearest anions, and their means are over the cations. The mean bond length averages each kind of bond's median. The formation energy is from the elements' crystals and molecules, whose runs had their own cutoff and k-meshes, with no correction. The electrons' responses are plain r²SCAN's. The spectrum is of independent electrons on a finer mesh, with the empty bands raised by HSE06's shift. Tauc's line is fitted where α is 30,000 to 200,000 per cm, and no gap is given where it ends well below the cells' lowest transitions. The index is at 633 nm, from ε∞ in a finite field, with that spectrum's dispersion.", "check_against_measurements": {"summary": "Against measurements on dense films and bulk glasses of oxides and oxynitrides, this method's mean error, and its root-mean-square error in a change, were: density 1% low and 5% (45 cases); Young's modulus 18% low and 21% (29 cases); index 1% high and 3% (34 cases); dielectric constant κ 3% low and 37% (76 cases); Tauc gap 13% low and 23% (31 cases, and 1 with no value). Over amorphous materials of all sorts, they were 1% high and 2% for 50 bond lengths, and 1% high and 13% for 53 coordination numbers. No formation energy or thermal conductivity was compared.", "properties": {"density": {"bar": "met", "least_change_taken_as_resolved": "12%"}, "Young's modulus": {"bar": "missed, with an error in a change of 21% (23% among films), against a bar of 11% and 64% for predicting no change", "least_change_taken_as_resolved": "26%"}, "refractive index": {"bar": "missed, with an error in a change of 4.1% among films, against a bar of 3.5% and 19% for predicting no change", "least_change_taken_as_resolved": "7%"}, "dielectric constant κ": {"bar": "missed, with an error in a change of 37% (45% among films), against a bar of 15% and 90% for predicting no change", "least_change_taken_as_resolved": "57%"}, "Tauc gap": {"bar": "missed, with an error in a change of 23%, against a bar of 9% and 39% for predicting no change", "least_change_taken_as_resolved": "26%"}, "mean bond length": {"bar": "missed, with an error in a change of 2.7% among films, against a bar of 2% and 22% for predicting no change", "least_change_taken_as_resolved": "4%"}, "mean coordination number": {"bar": "missed, with an error in a change of 13% (15% among films), against a bar of 10% and 69% for predicting no change", "least_change_taken_as_resolved": "17%"}}}, "atoms_in_the_cell": {"Hf": 16, "La": 10, "O": 67, "Ti": 10}, "density_g_per_cm3": 7.105, "youngs_modulus_gpa": 108.737, "mean_coordination": 6.278, "mean_bond_length_angstrom": 2.177, "formation_energy_ev_per_atom": -3.679, "bulk_modulus_gpa": 94.023, "shear_modulus_gpa": 41.59, "failures": [], "structure_from_the_learned_potential": {"cubic_cell_side_angstrom": 11.116, "positions_angstrom": {"Hf": [[6.468, 9.739, 10.428], [10.497, 8.711, 3.692], [10.825, 5.857, 1.877], [4.367, 4.763, 9.476], [8.528, 3.254, 2.818], [1.097, 9.4, 0.72], [2.514, 6.592, 4.081], [2.369, 2.587, 7.779], [7.915, 7.453, 1.7], [8.462, 0.737, 4.754], [8.336, 1.921, 10.186], [1.765, 6.915, 9.916], [6.404, 4.029, 0.571], [9.451, 7.501, 9.892], [6.2, 7.601, 8.05], [8.98, 10.317, 7.69]], "La": [[6.064, 9.149, 4.773], [0.333, 1.465, 2.568], [11.115, 4.036, 5.3], [6.08, 1.865, 7.681], [0.103, 7.471, 6.941], [4.586, 7.39, 1.115], [3.777, 1.439, 10.94], [3.325, 9.92, 8.053], [11.064, 4.031, 9.637], [5.681, 4.203, 4.784]], "O": [[6.161, 5.12, 10.071], [9.798, 0.872, 6.448], [1.767, 10.947, 10.568], [2.26, 10.516, 5.547], [1.651, 5.936, 5.906], [9.32, 6.295, 0.501], [3.706, 8.249, 3.401], [7.888, 10.265, 5.911], [7.931, 0.858, 8.506], [5.038, 8.866, 6.923], [10.672, 10.739, 4.22], [4.728, 6.08, 7.916], [3.476, 3.818, 6.424], [4.22, 10.877, 4.13], [9.603, 7.847, 5.239], [6.411, 2.957, 2.597], [0.199, 8.246, 10.485], [10.295, 10.82, 9.185], [7.928, 6.466, 8.768], [4.115, 6.094, 5.217], [1.876, 10.453, 2.461], [8.8, 9.254, 2.659], [2.187, 7.906, 8.249], [6.395, 2.444, 10.25], [4.155, 2.848, 8.859], [0.966, 5.48, 3.454], [7.076, 6.881, 6.206], [1.082, 5.349, 0.398], [4.951, 0.701, 1.605], [7.256, 9.345, 8.61], [5.386, 8.087, 9.873], [3.825, 1.144, 6.85], [7.059, 7.389, 3.667], [6.651, 4.097, 7.05], [10.405, 1.934, 10.538], [9.398, 5.343, 6.422], [7.753, 0.19, 0.095], [9.544, 8.435, 8.159], [2.398, 5.096, 8.58], [1.35, 8.304, 4.51], [8.783, 3.638, 8.865], [2.057, 2.888, 1.606], [10.599, 10.711, 1.139], [3.436, 5.558, 2.487], [3.374, 5.891, 10.82], [9.712, 2.439, 4.315], [4.303, 3.726, 0.416], [2.662, 8.339, 0.087], [8.898, 1.11, 2.486], [8.28, 3.315, 0.735], [8.462, 8.754, 0.034], [4.94, 10.899, 9.651], [6.998, 1.97, 5.239], [10.324, 3.945, 2.263], [11.007, 6.271, 9.064], [1.488, 1.787, 4.95], [6.869, 11.048, 3.53], [9.427, 6.759, 3.067], [11.036, 9.786, 6.735], [6.609, 5.895, 1.468], [0.408, 7.964, 2.065], [1.737, 2.428, 9.697], [1.355, 0.735, 7.789], [4.321, 2.285, 4.171], [7.952, 4.753, 4.123], [6.308, 8.85, 1.235], [0.605, 3.434, 7.378]], "Ti": [[5.582, 1.188, 3.133], [2.711, 4.498, 1.181], [8.825, 10.655, 1.456], [3.246, 1.125, 5.128], [8.118, 4.927, 7.73], [0.336, 0.187, 6.02], [0.5, 0.766, 9.6], [2.645, 9.683, 3.89], [8.261, 6.526, 4.837], [3.229, 5.541, 6.832]]}}, "structure_relaxed_by_dft": {"cubic_cell_side_angstrom": 11.064, "positions_angstrom": {"Hf": [[6.372, 9.671, 10.391], [10.476, 8.643, 3.665], [10.77, 5.751, 1.894], [4.283, 4.775, 9.429], [8.406, 3.112, 2.815], [1.161, 9.305, 0.768], [2.409, 6.584, 4.08], [2.249, 2.612, 7.685], [7.866, 7.338, 1.692], [8.608, 0.532, 4.525], [8.411, 1.698, 10.071], [1.754, 6.883, 9.866], [6.475, 3.923, 0.394], [9.406, 7.449, 9.866], [6.176, 7.591, 7.996], [8.854, 10.348, 7.625]], "La": [[5.999, 9.008, 4.74], [0.2, 1.536, 2.162], [10.942, 3.942, 5.301], [5.935, 2.12, 7.854], [0.066, 7.467, 6.926], [4.557, 7.396, 1.174], [3.766, 1.447, 11.011], [3.306, 9.873, 8.123], [10.924, 4.035, 9.698], [5.669, 4.372, 4.602]], "O": [[6.233, 4.668, 9.553], [9.708, 0.949, 6.333], [1.716, 10.926, 10.596], [2.162, 10.579, 5.492], [1.6, 5.895, 5.898], [9.292, 6.2, 0.501], [3.632, 8.221, 3.377], [7.886, 10.178, 5.839], [7.671, 0.848, 8.338], [4.99, 8.872, 6.915], [10.582, 10.653, 4.211], [4.679, 6.128, 7.896], [3.565, 3.856, 6.518], [4.187, 10.821, 4.152], [9.549, 7.831, 5.221], [6.304, 3.169, 2.414], [0.202, 8.185, 10.499], [9.928, 0.231, 9.153], [7.906, 6.468, 8.723], [4.057, 6.147, 5.188], [1.864, 10.447, 2.438], [8.704, 9.178, 2.742], [2.146, 7.857, 8.179], [6.391, 2.206, 10.24], [3.963, 2.835, 8.936], [0.911, 5.375, 3.498], [7.013, 6.956, 6.136], [1.11, 5.333, 0.415], [5.032, 0.831, 1.674], [7.211, 9.306, 8.593], [5.398, 7.958, 9.862], [3.873, 1.075, 6.944], [6.941, 7.161, 3.594], [6.723, 4.083, 6.759], [10.45, 1.922, 10.844], [9.283, 5.373, 6.44], [7.721, 0.066, 0.014], [9.556, 8.548, 8.26], [2.356, 5.097, 8.581], [1.312, 8.303, 4.584], [8.732, 3.502, 8.802], [2.137, 2.862, 1.563], [10.527, 10.477, 1.091], [3.43, 5.517, 2.531], [3.384, 5.918, 10.81], [9.923, 2.258, 4.074], [4.341, 3.785, 0.36], [2.716, 8.359, 11.045], [8.792, 0.965, 2.33], [8.281, 3.167, 0.66], [8.457, 8.672, 0.119], [4.807, 10.772, 9.737], [7.317, 2.113, 4.421], [10.226, 3.876, 2.166], [10.93, 6.249, 9.028], [1.66, 2.007, 5.478], [6.791, 10.882, 3.592], [9.412, 6.755, 3.051], [10.946, 9.827, 6.803], [6.544, 5.898, 1.131], [0.554, 7.838, 2.12], [1.593, 2.426, 9.656], [1.312, 0.704, 7.847], [4.529, 2.273, 4.385], [8.076, 4.727, 4.079], [6.297, 8.828, 1.274], [0.485, 3.5, 7.447]], "Ti": [[5.719, 1.258, 3.223], [2.759, 4.503, 1.178], [8.757, 10.406, 1.369], [3.313, 1.133, 5.243], [8.033, 4.859, 7.754], [0.33, 0.25, 6.055], [0.51, 0.842, 9.643], [2.64, 9.708, 3.88], [8.265, 6.475, 4.84], [3.208, 5.582, 6.809]]}}, "run_times": ["melt and quench on the learned potential PET-MAD-S 1.6 (with VASP's single points, to correct its pressure), 6 runs (98 to 103 atoms): 8,636 to 11,924 s each on 4 vCPUs (AMD EPYC).", "r²SCAN+rVV10 relaxation in VASP, 6 runs (98 to 103 atoms): 312 to 4,009 s each on 16 vCPUs (AMD EPYC, Intel Xeon).", "r²SCAN response to a field in VASP, 4 runs (98 to 101 atoms): 1,166 to 2,893 s each on 16 vCPUs (AMD EPYC, Intel Xeon).", "r²SCAN+rVV10 force constants in VASP, 4 runs (98 to 101 atoms): 1,173 to 1,312 s each on 16 vCPUs (AMD EPYC, Intel Xeon).", "r²SCAN+rVV10 elastic constants in VASP, 6 runs (98 to 103 atoms): 1,326 to 4,467 s each on 16 vCPUs (AMD EPYC, Intel Xeon).", "HSE06 levels in VASP, 4 runs (98 to 101 atoms): 248 to 572 s each on 16 vCPUs (AMD EPYC, Intel Xeon).", "r²SCAN optical spectrum in VASP, 4 runs (98 to 101 atoms): 967 to 1,443 s each on 16 vCPUs (AMD EPYC, Intel Xeon)."]}